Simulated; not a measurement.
{"series": "The structure and bands of amorphous indium oxides in which a sixth of the In is replaced", "what_changes": "the cation that replaces it, with the O that keeps every cation fully oxidised, and the cells' size and rate of cooling where the members' names differ in them. Size alone can do as much as a cation, since In-rich cells of 60 metal atoms quenched 2 to 3% denser than those of 72. Films of In, Ga and Zn alone, but for In₂O₃ in its smaller cells, were quenched by another version of the learned potential", "about": "These values are gathered from the members' own records, and the series may have further members that aren't given here. A pair of members is compared in the methods that have both. The methods disagree on it if two put it in opposite orders, each by more than any stated margin, and it's otherwise too close to tell if one is within that margin. Signs are counted likewise. A percentage is null where the mean size is within the margin. Agreement between methods doesn't show that they're right.", "quantities": [{"quantity": "gap, in eV", "methods_and_checks": [{"for": ["In₂O₃, in cells of 150 atoms, cooled at 30 K/ps", "In:Mg = 5:1, in cells of 145 atoms, cooled at 30 K/ps", "In:Sc = 5:1, in cells of 150 atoms, cooled at 30 K/ps", "In:Y = 5:1, in cells of 150 atoms, cooled at 30 K/ps", "In:La = 5:1, in cells of 150 atoms, cooled at 30 K/ps", "In:Si = 5:1, in cells of 155 atoms, cooled at 30 K/ps", "In:Ge = 5:1, in cells of 155 atoms, cooled at 30 K/ps", "In:Sn = 5:1, in cells of 155 atoms, cooled at 30 K/ps", "In:Ti = 5:1, in cells of 155 atoms, cooled at 30 K/ps", "In:Hf = 5:1, in cells of 155 atoms, cooled at 30 K/ps", "In:Sb = 5:1, in cells of 160 atoms, cooled at 30 K/ps", "In:Nb = 5:1, in cells of 160 atoms, cooled at 30 K/ps", "In:Ta = 5:1, in cells of 160 atoms, cooled at 30 K/ps", "In:W = 5:1, in cells of 165 atoms, cooled at 30 K/ps"], "about": "Plane-wave PAW calculations in the DFT code, on periodic amorphous cells of 52 to 72 metal atoms, which a learned potential quenched and r²SCAN relaxed. The other methods are single points there, and the nuclei are at rest. DD-PBE0 has 1/ε∞ of exact exchange, and HISS is a double range-separated hybrid. DD-RSH-CAM has Thomas and Fermi's range here, counting any filled outer d shells, which isn't fitted to ε(q) as the published method's is. Each value is from six cells, which the methods share, so they can agree on a difference that is only the cells' scatter. Cells that began to crystallise, or that formed an O–O or metal–metal bond, were dropped, and r²SCAN aged the rest by keeping the lower forms that passing defects set off. Real films are sputtered or grown, and not quenched. The gap is from the highest filled level to the lowest empty one. The former is a localised tail state, so it isn't a Tauc gap. Before any ageing, eight cells of InGaZnO₄ that were three times as large had mean gaps at Γ 11 ± 4% narrower in r²SCAN and 7 ± 2% in HSE06 than eight of 168 atoms (with standard errors). So the gap isn't converged in size, probably since a larger cell holds a deeper tail state. Measured amorphous oxides with Sn, Si or Mg were compared with the nearest of our films, or with a mean of two. Films with W, Al, Hf or any other added cation weren't checked, nor were any masses, edges or permittivities. Four densities, of In–Si and In–Sn oxides, were 7.2% off in r²SCAN (root mean square), and their changes by 60% of the measured ones, which misses our bars of 5 and 50%. In–Si's three were 5 to 9% too high and In–Sn's 4% too low, but they were measured in different ways. With no bar set, ours were 16 and 21% denser than an ALD Sn–Zn oxide and SnO₂ from solution. The peaks of nine In–O, Sn–O and Zn–O bond lengths were 0.8% off (root mean square), within our bar of 2%. Against six measured gaps of oxides with Sn or Mg, HSE06's were 17 to 45% too narrow (31% on average), which misses our bar of 15%, r²SCAN's 63% and TASK's 36%, while DD-RSH-CAM's were on average 18% too wide. HISS's and DD-PBE0's were 12 and 15% off, either way (root mean squares). No method gave the changes from film to film better than guessing none, though the papers' ways of reading a gap differ by about as much as their films do. A measured gap is an extrapolated onset, which leaves out the tail states that set these."}, {"for": ["In:Zn = 5:1, in cells of 174 atoms, cooled at 30 K/ps"], "about": "Plane-wave PAW calculations in the DFT code, on periodic amorphous cells of about 72 metal atoms, which a learned potential quenched and r²SCAN relaxed. The other methods are single points there, and the nuclei are at rest. DD-PBE0 has 1/ε∞ of exact exchange, and HISS is a double range-separated hybrid. DD-RSH-CAM has Thomas and Fermi's range here, counting the d shells, which isn't fitted to ε(q) as the published method's is. Each value is from six to eight cells, which the methods share, so they can agree on a difference that is only the cells' scatter. Cells that began to crystallise were dropped, and r²SCAN aged the rest by keeping the lower forms that passing defects set off. Real films are sputtered or grown, and not quenched. The gap is from the highest filled level to the lowest empty one. The former is a localised tail state, so it isn't a Tauc gap. Before any ageing, eight cells of InGaZnO₄ that were three times as large had mean gaps at Γ 11 ± 4% narrower in r²SCAN and 7 ± 2% in HSE06 than eight of this size (with standard errors). So the gap isn't converged in size, probably since a larger cell holds a deeper tail state. Against measured films, r²SCAN's densities of InGaZnO₄, In₂O₃ and Ga₂O₃ were 2.3% off and the peaks of six bond lengths 0.9% (root mean squares), within our bars of 5 and 2%. Ten measured gaps, of eight compositions from In:Ga:Zn 1:0:1 to Ga₂O₃, were compared with the nearest of ours. On average HSE06's were 21% too narrow, which misses our bar of 15%, r²SCAN's 56%, TASK's 25% and those of G₀W₀ on r²SCAN 6%, while HISS's were 8% too wide, DD-PBE0's 9% and DD-RSH-CAM's 34%. A measured gap is an extrapolated onset, which leaves out the tail states that set these. HSE06's changes with composition were off by 18% of the measured changes (0.14 eV), within our bar of 50%. With no bar set, for InGaZnO₄ and Ga₂O₃ the root of DD-PBE0's ε∞ was 3 to 5% under the refractive index at 620 to 980 nm, and that ε∞ with the ions' part was 1 and 10% over the static permittivity. The masses and edges weren't checked."}], "members": [{"member": "In₂O₃, in cells of 150 atoms, cooled at 30 K/ps", "note": "r²SCAN's standard error over 6 cells is 0.04. The two DD hybrids take 1/ε∞ = 0.238. Its cells' Bragg strength, a measure of order that is about 1 in a crystal, and lower in a glass's larger cells, is 0.27.", "r²SCAN": 0.93, "TASK": 1.8, "HSE06": 1.87, "HISS": 2.8, "DD-PBE0": 2.44, "DD-RSH-CAM": 3.13}, {"member": "In:Mg = 5:1, in cells of 145 atoms, cooled at 30 K/ps", "note": "r²SCAN's standard error over 6 cells is 0.03. The two DD hybrids take 1/ε∞ = 0.254. Its cells' Bragg strength, a measure of order that is about 1 in a crystal, and lower in a glass's larger cells, is 0.26.", "r²SCAN": 1.23, "TASK": 2.12, "HSE06": 2.15, "HISS": 3.05, "DD-PBE0": 2.87, "DD-RSH-CAM": 3.55}, {"member": "In:Zn = 5:1, in cells of 174 atoms, cooled at 30 K/ps", "note": "r²SCAN's standard error over 7 cells is 0.05. The two DD hybrids take 1/ε∞ = 0.244. Its cells' Bragg strength, a measure of order that is about 1 in a crystal, and lower in a glass's larger cells, is 0.2.", "r²SCAN": 0.85, "TASK": 1.71, "HSE06": 1.86, "HISS": 2.76, "DD-PBE0": 2.49, "DD-RSH-CAM": 3.27, "G₀W₀ on r²SCAN": 2.08}, {"member": "In:Sc = 5:1, in cells of 150 atoms, cooled at 30 K/ps", "note": "r²SCAN's standard error over 6 cells is 0.06. The two DD hybrids take 1/ε∞ = 0.246. Its cells' Bragg strength, a measure of order that is about 1 in a crystal, and lower in a glass's larger cells, is 0.24.", "r²SCAN": 1.51, "TASK": 2.4, "HSE06": 2.43, "HISS": 3.31, "DD-PBE0": 3.09, "DD-RSH-CAM": 3.77}, {"member": "In:Y = 5:1, in cells of 150 atoms, cooled at 30 K/ps", "note": "r²SCAN's standard error over 6 cells is 0.02. The two DD hybrids take 1/ε∞ = 0.248. Its cells' Bragg strength, a measure of order that is about 1 in a crystal, and lower in a glass's larger cells, is 0.25.", "r²SCAN": 1.55, "TASK": 2.43, "HSE06": 2.46, "HISS": 3.32, "DD-PBE0": 3.14, "DD-RSH-CAM": 3.82}, {"member": "In:La = 5:1, in cells of 150 atoms, cooled at 30 K/ps", "note": "r²SCAN's standard error over 6 cells is 0.03. The two DD hybrids take 1/ε∞ = 0.245. Its cells' Bragg strength, a measure of order that is about 1 in a crystal, and lower in a glass's larger cells, is 0.24.", "r²SCAN": 1.59, "TASK": 2.46, "HSE06": 2.48, "HISS": 3.32, "DD-PBE0": 3.13, "DD-RSH-CAM": 3.81}, {"member": "In:Si = 5:1, in cells of 155 atoms, cooled at 30 K/ps", "note": "r²SCAN's standard error over 6 cells is 0.05. The two DD hybrids take 1/ε∞ = 0.274. Its cells' Bragg strength, a measure of order that is about 1 in a crystal, and lower in a glass's larger cells, is 0.19.", "r²SCAN": 1.38, "TASK": 2.32, "HSE06": 2.38, "HISS": 3.33, "DD-PBE0": 3.31, "DD-RSH-CAM": 4.03}, {"member": "In:Ge = 5:1, in cells of 155 atoms, cooled at 30 K/ps", "note": "r²SCAN's standard error over 6 cells is 0.04. The two DD hybrids take 1/ε∞ = 0.26. Its cells' Bragg strength, a measure of order that is about 1 in a crystal, and lower in a glass's larger cells, is 0.2.", "r²SCAN": 1.26, "TASK": 2.18, "HSE06": 2.22, "HISS": 3.15, "DD-PBE0": 3.01, "DD-RSH-CAM": 3.71}, {"member": "In:Sn = 5:1, in cells of 155 atoms, cooled at 30 K/ps", "note": "r²SCAN's standard error over 6 cells is 0.06. The two DD hybrids take 1/ε∞ = 0.242. Its cells' Bragg strength, a measure of order that is about 1 in a crystal, and lower in a glass's larger cells, is 0.27.", "r²SCAN": 0.95, "TASK": 1.82, "HSE06": 1.9, "HISS": 2.85, "DD-PBE0": 2.52, "DD-RSH-CAM": 3.22}, {"member": "In:Ti = 5:1, in cells of 155 atoms, cooled at 30 K/ps", "note": "r²SCAN's standard error over 6 cells is 0.02. The two DD hybrids take 1/ε∞ = 0.24. Its cells' Bragg strength, a measure of order that is about 1 in a crystal, and lower in a glass's larger cells, is 0.24.", "r²SCAN": 1.72, "TASK": 2.64, "HSE06": 2.66, "HISS": 3.57, "DD-PBE0": 3.28, "DD-RSH-CAM": 3.97}, {"member": "In:Hf = 5:1, in cells of 155 atoms, cooled at 30 K/ps", "note": "r²SCAN's standard error over 6 cells is 0.01. The two DD hybrids take 1/ε∞ = 0.243. Its cells' Bragg strength, a measure of order that is about 1 in a crystal, and lower in a glass's larger cells, is 0.28.", "r²SCAN": 1.59, "TASK": 2.49, "HSE06": 2.52, "HISS": 3.42, "DD-PBE0": 3.16, "DD-RSH-CAM": 3.86}, {"member": "In:Sb = 5:1, in cells of 160 atoms, cooled at 30 K/ps", "note": "r²SCAN's standard error over 6 cells is 0.06. The two DD hybrids take 1/ε∞ = 0.25. Its cells' Bragg strength, a measure of order that is about 1 in a crystal, and lower in a glass's larger cells, is 0.22.", "r²SCAN": 1.07, "TASK": 1.93, "HSE06": 2.04, "HISS": 2.99, "DD-PBE0": 2.73, "DD-RSH-CAM": 3.46}, {"member": "In:Nb = 5:1, in cells of 160 atoms, cooled at 30 K/ps", "note": "r²SCAN's standard error over 6 cells is 0.04. The two DD hybrids take 1/ε∞ = 0.242. Its cells' Bragg strength, a measure of order that is about 1 in a crystal, and lower in a glass's larger cells, is 0.19.", "r²SCAN": 1.73, "TASK": 2.64, "HSE06": 2.71, "HISS": 3.61, "DD-PBE0": 3.34, "DD-RSH-CAM": 4.06}, {"member": "In:Ta = 5:1, in cells of 160 atoms, cooled at 30 K/ps", "note": "r²SCAN's standard error over 6 cells is 0.03. The two DD hybrids take 1/ε∞ = 0.243. Its cells' Bragg strength, a measure of order that is about 1 in a crystal, and lower in a glass's larger cells, is 0.19.", "r²SCAN": 1.62, "TASK": 2.53, "HSE06": 2.6, "HISS": 3.53, "DD-PBE0": 3.25, "DD-RSH-CAM": 3.98}, {"member": "In:W = 5:1, in cells of 165 atoms, cooled at 30 K/ps", "note": "r²SCAN's standard error over 6 cells is 0.04. The two DD hybrids take 1/ε∞ = 0.258. Its cells' Bragg strength, a measure of order that is about 1 in a crystal, and lower in a glass's larger cells, is 0.19.", "r²SCAN": 1.81, "TASK": 2.76, "HSE06": 2.8, "HISS": 3.72, "DD-PBE0": 3.59, "DD-RSH-CAM": 4.32}], "agreement": {"margin": 0.1, "all methods": {"on_each_member's_sign": {"agree": 15, "disagree": 0}, "on_each_pair's_order": {"agree": 77, "disagree": 4, "too_close_to_tell": 24}}, "TASK against r²SCAN": {"on_each_member's_sign": {"agree": 15, "disagree": 0}, "on_each_pair's_order": {"agree": 87, "disagree": 0, "too_close_to_tell": 18}, "mean_difference": 0.896, "mean_absolute_difference_as_percent_of_the_mean_size": 64.6, "mean_absolute_difference_in_changes_between_members_as_percent_of_their_mean_size": 9.0}, "HSE06 against r²SCAN": {"on_each_member's_sign": {"agree": 15, "disagree": 0}, "on_each_pair's_order": {"agree": 85, "disagree": 0, "too_close_to_tell": 20}, "mean_difference": 0.953, "mean_absolute_difference_as_percent_of_the_mean_size": 68.7, "mean_absolute_difference_in_changes_between_members_as_percent_of_their_mean_size": 11.3}, "HISS against r²SCAN": {"on_each_member's_sign": {"agree": 15, "disagree": 0}, "on_each_pair's_order": {"agree": 82, "disagree": 0, "too_close_to_tell": 23}, "mean_difference": 1.86, "mean_absolute_difference_as_percent_of_the_mean_size": 134.4, "mean_absolute_difference_in_changes_between_members_as_percent_of_their_mean_size": 19.0}, "DD-PBE0 against r²SCAN": {"on_each_member's_sign": {"agree": 15, "disagree": 0}, "on_each_pair's_order": {"agree": 79, "disagree": 4, "too_close_to_tell": 22}, "mean_difference": 1.64, "mean_absolute_difference_as_percent_of_the_mean_size": 118.1, "mean_absolute_difference_in_changes_between_members_as_percent_of_their_mean_size": 31.1}, "DD-RSH-CAM against r²SCAN": {"on_each_member's_sign": {"agree": 15, "disagree": 0}, "on_each_pair's_order": {"agree": 77, "disagree": 4, "too_close_to_tell": 24}, "mean_difference": 2.34, "mean_absolute_difference_as_percent_of_the_mean_size": 169.2, "mean_absolute_difference_in_changes_between_members_as_percent_of_their_mean_size": 36.6}}}, {"quantity": "valence edge against a reference at the O atoms, in eV", "methods_and_checks": [{"for": ["In₂O₃, in cells of 150 atoms, cooled at 30 K/ps", "In:Mg = 5:1, in cells of 145 atoms, cooled at 30 K/ps", "In:Sc = 5:1, in cells of 150 atoms, cooled at 30 K/ps", "In:Y = 5:1, in cells of 150 atoms, cooled at 30 K/ps", "In:La = 5:1, in cells of 150 atoms, cooled at 30 K/ps", "In:Si = 5:1, in cells of 155 atoms, cooled at 30 K/ps", "In:Ge = 5:1, in cells of 155 atoms, cooled at 30 K/ps", "In:Sn = 5:1, in cells of 155 atoms, cooled at 30 K/ps", "In:Ti = 5:1, in cells of 155 atoms, cooled at 30 K/ps", "In:Hf = 5:1, in cells of 155 atoms, cooled at 30 K/ps", "In:Sb = 5:1, in cells of 160 atoms, cooled at 30 K/ps", "In:Nb = 5:1, in cells of 160 atoms, cooled at 30 K/ps", "In:Ta = 5:1, in cells of 160 atoms, cooled at 30 K/ps", "In:W = 5:1, in cells of 165 atoms, cooled at 30 K/ps"], "about": "Plane-wave PAW calculations in the DFT code, on periodic amorphous cells of 52 to 72 metal atoms, which a learned potential quenched and r²SCAN relaxed. The other methods are single points there, and the nuclei are at rest. DD-PBE0 has 1/ε∞ of exact exchange, and HISS is a double range-separated hybrid. DD-RSH-CAM has Thomas and Fermi's range here, counting any filled outer d shells, which isn't fitted to ε(q) as the published method's is. Each value is from six cells, which the methods share, so they can agree on a difference that is only the cells' scatter. Cells that began to crystallise, or that formed an O–O or metal–metal bond, were dropped, and r²SCAN aged the rest by keeping the lower forms that passing defects set off. Real films are sputtered or grown, and not quenched. An edge's zero is the electrostatic potential within 0.5 Å of the O nuclei, less the free atom's, as a mean. It depends on the PAW datasets, so only changes between films in one method mean anything. Those aren't band offsets, since the zero moves with O's neighbours, as a core level does. Before any ageing, eight cells of InGaZnO₄ that were three times as large had mean gaps at Γ 11 ± 4% narrower in r²SCAN and 7 ± 2% in HSE06 than eight of 168 atoms (with standard errors). So the gap isn't converged in size, probably since a larger cell holds a deeper tail state."}, {"for": ["In:Zn = 5:1, in cells of 174 atoms, cooled at 30 K/ps"], "about": "Plane-wave PAW calculations in the DFT code, on periodic amorphous cells of about 72 metal atoms, which a learned potential quenched and r²SCAN relaxed. The other methods are single points there, and the nuclei are at rest. DD-PBE0 has 1/ε∞ of exact exchange, and HISS is a double range-separated hybrid. DD-RSH-CAM has Thomas and Fermi's range here, counting the d shells, which isn't fitted to ε(q) as the published method's is. Each value is from six to eight cells, which the methods share, so they can agree on a difference that is only the cells' scatter. Cells that began to crystallise were dropped, and r²SCAN aged the rest by keeping the lower forms that passing defects set off. Real films are sputtered or grown, and not quenched. An edge's zero is the electrostatic potential within 0.5 Å of the O nuclei, less the free atom's, as a mean. It depends on the PAW datasets, so only changes between films in one method mean anything. Those aren't band offsets, since the zero moves with O's neighbours, as a core level does. Before any ageing, eight cells of InGaZnO₄ that were three times as large had mean gaps at Γ 11 ± 4% narrower in r²SCAN and 7 ± 2% in HSE06 than eight of this size (with standard errors). So the gap isn't converged in size, probably since a larger cell holds a deeper tail state."}], "members": [{"member": "In₂O₃, in cells of 150 atoms, cooled at 30 K/ps", "note": "r²SCAN's standard error over 6 cells is 0.04. The two DD hybrids take 1/ε∞ = 0.238.", "r²SCAN": -10.43, "TASK": -10.97, "HSE06": -11.13, "HISS": -12.18, "DD-PBE0": -11.46, "DD-RSH-CAM": -12.19}, {"member": "In:Mg = 5:1, in cells of 145 atoms, cooled at 30 K/ps", "note": "r²SCAN's standard error over 6 cells is 0.03. The two DD hybrids take 1/ε∞ = 0.254.", "r²SCAN": -10.55, "TASK": -11.1, "HSE06": -11.24, "HISS": -12.27, "DD-PBE0": -11.68, "DD-RSH-CAM": -12.4}, {"member": "In:Zn = 5:1, in cells of 174 atoms, cooled at 30 K/ps", "note": "r²SCAN's standard error over 7 cells is 0.04. The two DD hybrids take 1/ε∞ = 0.244.", "r²SCAN": -10.25, "TASK": -10.76, "HSE06": -11.03, "HISS": -12.06, "DD-PBE0": -11.4, "DD-RSH-CAM": -12.22}, {"member": "In:Sc = 5:1, in cells of 150 atoms, cooled at 30 K/ps", "note": "r²SCAN's standard error over 6 cells is 0.05. The two DD hybrids take 1/ε∞ = 0.246.", "r²SCAN": -10.57, "TASK": -11.12, "HSE06": -11.26, "HISS": -12.3, "DD-PBE0": -11.64, "DD-RSH-CAM": -12.38}, {"member": "In:Y = 5:1, in cells of 150 atoms, cooled at 30 K/ps", "note": "r²SCAN's standard error over 6 cells is 0.02. The two DD hybrids take 1/ε∞ = 0.248.", "r²SCAN": -10.62, "TASK": -11.17, "HSE06": -11.3, "HISS": -12.33, "DD-PBE0": -11.7, "DD-RSH-CAM": -12.43}, {"member": "In:La = 5:1, in cells of 150 atoms, cooled at 30 K/ps", "note": "r²SCAN's standard error over 6 cells is 0.02. The two DD hybrids take 1/ε∞ = 0.245.", "r²SCAN": -10.61, "TASK": -11.16, "HSE06": -11.29, "HISS": -12.31, "DD-PBE0": -11.66, "DD-RSH-CAM": -12.39}, {"member": "In:Si = 5:1, in cells of 155 atoms, cooled at 30 K/ps", "note": "r²SCAN's standard error over 6 cells is 0.04. The two DD hybrids take 1/ε∞ = 0.274.", "r²SCAN": -10.33, "TASK": -10.85, "HSE06": -11.07, "HISS": -12.11, "DD-PBE0": -11.65, "DD-RSH-CAM": -12.39}, {"member": "In:Ge = 5:1, in cells of 155 atoms, cooled at 30 K/ps", "note": "r²SCAN's standard error over 6 cells is 0.03. The two DD hybrids take 1/ε∞ = 0.26.", "r²SCAN": -10.35, "TASK": -10.87, "HSE06": -11.06, "HISS": -12.08, "DD-PBE0": -11.54, "DD-RSH-CAM": -12.26}, {"member": "In:Sn = 5:1, in cells of 155 atoms, cooled at 30 K/ps", "note": "r²SCAN's standard error over 6 cells is 0.05. The two DD hybrids take 1/ε∞ = 0.242.", "r²SCAN": -10.34, "TASK": -10.87, "HSE06": -11.05, "HISS": -12.1, "DD-PBE0": -11.41, "DD-RSH-CAM": -12.13}, {"member": "In:Ti = 5:1, in cells of 155 atoms, cooled at 30 K/ps", "note": "r²SCAN's standard error over 6 cells is 0.02. The two DD hybrids take 1/ε∞ = 0.24.", "r²SCAN": -10.51, "TASK": -11.07, "HSE06": -11.21, "HISS": -12.24, "DD-PBE0": -11.55, "DD-RSH-CAM": -12.29}, {"member": "In:Hf = 5:1, in cells of 155 atoms, cooled at 30 K/ps", "note": "r²SCAN's standard error over 6 cells is 0.01. The two DD hybrids take 1/ε∞ = 0.243.", "r²SCAN": -10.52, "TASK": -11.07, "HSE06": -11.22, "HISS": -12.25, "DD-PBE0": -11.58, "DD-RSH-CAM": -12.32}, {"member": "In:Sb = 5:1, in cells of 160 atoms, cooled at 30 K/ps", "note": "r²SCAN's standard error over 6 cells is 0.06. The two DD hybrids take 1/ε∞ = 0.25.", "r²SCAN": -10.3, "TASK": -10.82, "HSE06": -11.03, "HISS": -12.07, "DD-PBE0": -11.44, "DD-RSH-CAM": -12.18}, {"member": "In:Nb = 5:1, in cells of 160 atoms, cooled at 30 K/ps", "note": "r²SCAN's standard error over 6 cells is 0.03. The two DD hybrids take 1/ε∞ = 0.242.", "r²SCAN": -10.41, "TASK": -10.94, "HSE06": -11.14, "HISS": -12.17, "DD-PBE0": -11.49, "DD-RSH-CAM": -12.22}, {"member": "In:Ta = 5:1, in cells of 160 atoms, cooled at 30 K/ps", "note": "r²SCAN's standard error over 6 cells is 0.03. The two DD hybrids take 1/ε∞ = 0.243.", "r²SCAN": -10.32, "TASK": -10.85, "HSE06": -11.06, "HISS": -12.1, "DD-PBE0": -11.42, "DD-RSH-CAM": -12.18}, {"member": "In:W = 5:1, in cells of 165 atoms, cooled at 30 K/ps", "note": "r²SCAN's standard error over 6 cells is 0.02. The two DD hybrids take 1/ε∞ = 0.258.", "r²SCAN": -10.25, "TASK": -10.77, "HSE06": -10.97, "HISS": -12.0, "DD-PBE0": -11.44, "DD-RSH-CAM": -12.16}], "agreement": {"margin": 0.09, "all methods": {"on_each_member's_sign": {"agree": 15, "disagree": 0}, "on_each_pair's_order": {"agree": 40, "disagree": 2, "too_close_to_tell": 63}}, "TASK against r²SCAN": {"on_each_member's_sign": {"agree": 15, "disagree": 0}, "on_each_pair's_order": {"agree": 64, "disagree": 0, "too_close_to_tell": 41}, "mean_difference": -0.535, "mean_absolute_difference_as_percent_of_the_mean_size": 5.1, "mean_absolute_difference_in_changes_between_members_as_percent_of_their_mean_size": 11.7}, "HSE06 against r²SCAN": {"on_each_member's_sign": {"agree": 15, "disagree": 0}, "on_each_pair's_order": {"agree": 56, "disagree": 0, "too_close_to_tell": 49}, "mean_difference": -0.713, "mean_absolute_difference_as_percent_of_the_mean_size": 6.8, "mean_absolute_difference_in_changes_between_members_as_percent_of_their_mean_size": 20.1}, "HISS against r²SCAN": {"on_each_member's_sign": {"agree": 15, "disagree": 0}, "on_each_pair's_order": {"agree": 55, "disagree": 0, "too_close_to_tell": 50}, "mean_difference": -1.75, "mean_absolute_difference_as_percent_of_the_mean_size": 16.8, "mean_absolute_difference_in_changes_between_members_as_percent_of_their_mean_size": 22.7}, "DD-PBE0 against r²SCAN": {"on_each_member's_sign": {"agree": 15, "disagree": 0}, "on_each_pair's_order": {"agree": 47, "disagree": 2, "too_close_to_tell": 56}, "mean_difference": -1.11, "mean_absolute_difference_as_percent_of_the_mean_size": 10.7, "mean_absolute_difference_in_changes_between_members_as_percent_of_their_mean_size": 54.2}, "DD-RSH-CAM against r²SCAN": {"on_each_member's_sign": {"agree": 15, "disagree": 0}, "on_each_pair's_order": {"agree": 46, "disagree": 2, "too_close_to_tell": 57}, "mean_difference": -1.85, "mean_absolute_difference_as_percent_of_the_mean_size": 17.8, "mean_absolute_difference_in_changes_between_members_as_percent_of_their_mean_size": 59.3}}}, {"quantity": "conduction edge against a reference at the O atoms, in eV", "methods_and_checks": [{"for": ["In₂O₃, in cells of 150 atoms, cooled at 30 K/ps", "In:Mg = 5:1, in cells of 145 atoms, cooled at 30 K/ps", "In:Sc = 5:1, in cells of 150 atoms, cooled at 30 K/ps", "In:Y = 5:1, in cells of 150 atoms, cooled at 30 K/ps", "In:La = 5:1, in cells of 150 atoms, cooled at 30 K/ps", "In:Si = 5:1, in cells of 155 atoms, cooled at 30 K/ps", "In:Ge = 5:1, in cells of 155 atoms, cooled at 30 K/ps", "In:Sn = 5:1, in cells of 155 atoms, cooled at 30 K/ps", "In:Ti = 5:1, in cells of 155 atoms, cooled at 30 K/ps", "In:Hf = 5:1, in cells of 155 atoms, cooled at 30 K/ps", "In:Sb = 5:1, in cells of 160 atoms, cooled at 30 K/ps", "In:Nb = 5:1, in cells of 160 atoms, cooled at 30 K/ps", "In:Ta = 5:1, in cells of 160 atoms, cooled at 30 K/ps", "In:W = 5:1, in cells of 165 atoms, cooled at 30 K/ps"], "about": "Plane-wave PAW calculations in the DFT code, on periodic amorphous cells of 52 to 72 metal atoms, which a learned potential quenched and r²SCAN relaxed. The other methods are single points there, and the nuclei are at rest. DD-PBE0 has 1/ε∞ of exact exchange, and HISS is a double range-separated hybrid. DD-RSH-CAM has Thomas and Fermi's range here, counting any filled outer d shells, which isn't fitted to ε(q) as the published method's is. Each value is from six cells, which the methods share, so they can agree on a difference that is only the cells' scatter. Cells that began to crystallise, or that formed an O–O or metal–metal bond, were dropped, and r²SCAN aged the rest by keeping the lower forms that passing defects set off. Real films are sputtered or grown, and not quenched. An edge's zero is the electrostatic potential within 0.5 Å of the O nuclei, less the free atom's, as a mean. It depends on the PAW datasets, so only changes between films in one method mean anything. Those aren't band offsets, since the zero moves with O's neighbours, as a core level does."}, {"for": ["In:Zn = 5:1, in cells of 174 atoms, cooled at 30 K/ps"], "about": "Plane-wave PAW calculations in the DFT code, on periodic amorphous cells of about 72 metal atoms, which a learned potential quenched and r²SCAN relaxed. The other methods are single points there, and the nuclei are at rest. DD-PBE0 has 1/ε∞ of exact exchange, and HISS is a double range-separated hybrid. DD-RSH-CAM has Thomas and Fermi's range here, counting the d shells, which isn't fitted to ε(q) as the published method's is. Each value is from six to eight cells, which the methods share, so they can agree on a difference that is only the cells' scatter. Cells that began to crystallise were dropped, and r²SCAN aged the rest by keeping the lower forms that passing defects set off. Real films are sputtered or grown, and not quenched. An edge's zero is the electrostatic potential within 0.5 Å of the O nuclei, less the free atom's, as a mean. It depends on the PAW datasets, so only changes between films in one method mean anything. Those aren't band offsets, since the zero moves with O's neighbours, as a core level does."}], "members": [{"member": "In₂O₃, in cells of 150 atoms, cooled at 30 K/ps", "note": "r²SCAN's standard error over 6 cells is 0.008. The two DD hybrids take 1/ε∞ = 0.238.", "r²SCAN": -9.5, "TASK": -9.16, "HSE06": -9.27, "HISS": -9.38, "DD-PBE0": -9.02, "DD-RSH-CAM": -9.05}, {"member": "In:Mg = 5:1, in cells of 145 atoms, cooled at 30 K/ps", "note": "r²SCAN's standard error over 6 cells is 0.006. The two DD hybrids take 1/ε∞ = 0.254.", "r²SCAN": -9.32, "TASK": -8.98, "HSE06": -9.1, "HISS": -9.23, "DD-PBE0": -8.81, "DD-RSH-CAM": -8.85}, {"member": "In:Zn = 5:1, in cells of 174 atoms, cooled at 30 K/ps", "note": "r²SCAN's standard error over 7 cells is 0.008. The two DD hybrids take 1/ε∞ = 0.244.", "r²SCAN": -9.41, "TASK": -9.05, "HSE06": -9.17, "HISS": -9.3, "DD-PBE0": -8.91, "DD-RSH-CAM": -8.95}, {"member": "In:Sc = 5:1, in cells of 150 atoms, cooled at 30 K/ps", "note": "r²SCAN's standard error over 6 cells is 0.01. The two DD hybrids take 1/ε∞ = 0.246.", "r²SCAN": -9.06, "TASK": -8.72, "HSE06": -8.83, "HISS": -8.99, "DD-PBE0": -8.55, "DD-RSH-CAM": -8.61}, {"member": "In:Y = 5:1, in cells of 150 atoms, cooled at 30 K/ps", "note": "r²SCAN's standard error over 6 cells is 0.006. The two DD hybrids take 1/ε∞ = 0.248.", "r²SCAN": -9.07, "TASK": -8.73, "HSE06": -8.84, "HISS": -9.0, "DD-PBE0": -8.56, "DD-RSH-CAM": -8.61}, {"member": "In:La = 5:1, in cells of 150 atoms, cooled at 30 K/ps", "note": "r²SCAN's standard error over 6 cells is 0.01. The two DD hybrids take 1/ε∞ = 0.245.", "r²SCAN": -9.02, "TASK": -8.7, "HSE06": -8.81, "HISS": -8.98, "DD-PBE0": -8.53, "DD-RSH-CAM": -8.58}, {"member": "In:Si = 5:1, in cells of 155 atoms, cooled at 30 K/ps", "note": "r²SCAN's standard error over 6 cells is 0.009. The two DD hybrids take 1/ε∞ = 0.274.", "r²SCAN": -8.95, "TASK": -8.53, "HSE06": -8.68, "HISS": -8.78, "DD-PBE0": -8.34, "DD-RSH-CAM": -8.37}, {"member": "In:Ge = 5:1, in cells of 155 atoms, cooled at 30 K/ps", "note": "r²SCAN's standard error over 6 cells is 0.01. The two DD hybrids take 1/ε∞ = 0.26.", "r²SCAN": -9.1, "TASK": -8.69, "HSE06": -8.84, "HISS": -8.93, "DD-PBE0": -8.54, "DD-RSH-CAM": -8.55}, {"member": "In:Sn = 5:1, in cells of 155 atoms, cooled at 30 K/ps", "note": "r²SCAN's standard error over 6 cells is 0.01. The two DD hybrids take 1/ε∞ = 0.242.", "r²SCAN": -9.38, "TASK": -9.05, "HSE06": -9.15, "HISS": -9.25, "DD-PBE0": -8.89, "DD-RSH-CAM": -8.91}, {"member": "In:Ti = 5:1, in cells of 155 atoms, cooled at 30 K/ps", "note": "r²SCAN's standard error over 6 cells is 0.02. The two DD hybrids take 1/ε∞ = 0.24.", "r²SCAN": -8.79, "TASK": -8.42, "HSE06": -8.55, "HISS": -8.68, "DD-PBE0": -8.27, "DD-RSH-CAM": -8.32}, {"member": "In:Hf = 5:1, in cells of 155 atoms, cooled at 30 K/ps", "note": "r²SCAN's standard error over 6 cells is 0.008. The two DD hybrids take 1/ε∞ = 0.243.", "r²SCAN": -8.94, "TASK": -8.58, "HSE06": -8.7, "HISS": -8.83, "DD-PBE0": -8.42, "DD-RSH-CAM": -8.46}, {"member": "In:Sb = 5:1, in cells of 160 atoms, cooled at 30 K/ps", "note": "r²SCAN's standard error over 6 cells is 0.02. The two DD hybrids take 1/ε∞ = 0.25.", "r²SCAN": -9.24, "TASK": -8.89, "HSE06": -8.99, "HISS": -9.08, "DD-PBE0": -8.71, "DD-RSH-CAM": -8.72}, {"member": "In:Nb = 5:1, in cells of 160 atoms, cooled at 30 K/ps", "note": "r²SCAN's standard error over 6 cells is 0.02. The two DD hybrids take 1/ε∞ = 0.242.", "r²SCAN": -8.68, "TASK": -8.3, "HSE06": -8.43, "HISS": -8.56, "DD-PBE0": -8.15, "DD-RSH-CAM": -8.17}, {"member": "In:Ta = 5:1, in cells of 160 atoms, cooled at 30 K/ps", "note": "r²SCAN's standard error over 6 cells is 0.02. The two DD hybrids take 1/ε∞ = 0.243.", "r²SCAN": -8.71, "TASK": -8.32, "HSE06": -8.45, "HISS": -8.57, "DD-PBE0": -8.17, "DD-RSH-CAM": -8.19}, {"member": "In:W = 5:1, in cells of 165 atoms, cooled at 30 K/ps", "note": "r²SCAN's standard error over 6 cells is 0.03. The two DD hybrids take 1/ε∞ = 0.258.", "r²SCAN": -8.44, "TASK": -8.01, "HSE06": -8.17, "HISS": -8.28, "DD-PBE0": -7.85, "DD-RSH-CAM": -7.84}], "agreement": {"margin": 0.03, "all methods": {"on_each_member's_sign": {"agree": 15, "disagree": 0}, "on_each_pair's_order": {"agree": 95, "disagree": 2, "too_close_to_tell": 8}}, "TASK against r²SCAN": {"on_each_member's_sign": {"agree": 15, "disagree": 0}, "on_each_pair's_order": {"agree": 96, "disagree": 0, "too_close_to_tell": 9}, "mean_difference": 0.365, "mean_absolute_difference_as_percent_of_the_mean_size": 4.0, "mean_absolute_difference_in_changes_between_members_as_percent_of_their_mean_size": 11.1}, "HSE06 against r²SCAN": {"on_each_member's_sign": {"agree": 15, "disagree": 0}, "on_each_pair's_order": {"agree": 96, "disagree": 0, "too_close_to_tell": 9}, "mean_difference": 0.242, "mean_absolute_difference_as_percent_of_the_mean_size": 2.7, "mean_absolute_difference_in_changes_between_members_as_percent_of_their_mean_size": 5.9}, "HISS against r²SCAN": {"on_each_member's_sign": {"agree": 15, "disagree": 0}, "on_each_pair's_order": {"agree": 95, "disagree": 2, "too_close_to_tell": 8}, "mean_difference": 0.118, "mean_absolute_difference_as_percent_of_the_mean_size": 1.3, "mean_absolute_difference_in_changes_between_members_as_percent_of_their_mean_size": 12.9}, "DD-PBE0 against r²SCAN": {"on_each_member's_sign": {"agree": 15, "disagree": 0}, "on_each_pair's_order": {"agree": 96, "disagree": 0, "too_close_to_tell": 9}, "mean_difference": 0.526, "mean_absolute_difference_as_percent_of_the_mean_size": 5.8, "mean_absolute_difference_in_changes_between_members_as_percent_of_their_mean_size": 11.5}, "DD-RSH-CAM against r²SCAN": {"on_each_member's_sign": {"agree": 15, "disagree": 0}, "on_each_pair's_order": {"agree": 96, "disagree": 1, "too_close_to_tell": 8}, "mean_difference": 0.495, "mean_absolute_difference_as_percent_of_the_mean_size": 5.5, "mean_absolute_difference_in_changes_between_members_as_percent_of_their_mean_size": 15.7}}}, {"quantity": "electron's effective mass, in m₀", "methods_and_checks": [{"for": ["In₂O₃, in cells of 150 atoms, cooled at 30 K/ps", "In:Mg = 5:1, in cells of 145 atoms, cooled at 30 K/ps", "In:Sc = 5:1, in cells of 150 atoms, cooled at 30 K/ps", "In:Y = 5:1, in cells of 150 atoms, cooled at 30 K/ps", "In:La = 5:1, in cells of 150 atoms, cooled at 30 K/ps", "In:Si = 5:1, in cells of 155 atoms, cooled at 30 K/ps", "In:Ge = 5:1, in cells of 155 atoms, cooled at 30 K/ps", "In:Sn = 5:1, in cells of 155 atoms, cooled at 30 K/ps", "In:Ti = 5:1, in cells of 155 atoms, cooled at 30 K/ps", "In:Hf = 5:1, in cells of 155 atoms, cooled at 30 K/ps", "In:Sb = 5:1, in cells of 160 atoms, cooled at 30 K/ps", "In:Nb = 5:1, in cells of 160 atoms, cooled at 30 K/ps", "In:Ta = 5:1, in cells of 160 atoms, cooled at 30 K/ps", "In:W = 5:1, in cells of 165 atoms, cooled at 30 K/ps"], "about": "Plane-wave PAW calculations in the DFT code, on periodic amorphous cells of 52 to 72 metal atoms, which a learned potential quenched and r²SCAN relaxed. The other methods are single points there, and the nuclei are at rest. Each value is from six cells, which the methods share, so they can agree on a difference that is only the cells' scatter. Cells that began to crystallise, or that formed an O–O or metal–metal bond, were dropped, and r²SCAN aged the rest by keeping the lower forms that passing defects set off. Real films are sputtered or grown, and not quenched. The mass is the mean of three at the conduction band's minimum, with no carriers."}, {"for": ["In:Zn = 5:1, in cells of 174 atoms, cooled at 30 K/ps"], "about": "Plane-wave PAW calculations in the DFT code, on periodic amorphous cells of about 72 metal atoms, which a learned potential quenched and r²SCAN relaxed. The other methods are single points there, and the nuclei are at rest. Each value is from six to eight cells, which the methods share, so they can agree on a difference that is only the cells' scatter. Cells that began to crystallise were dropped, and r²SCAN aged the rest by keeping the lower forms that passing defects set off. Real films are sputtered or grown, and not quenched. The mass is the mean of three at the conduction band's minimum, with no carriers."}], "members": [{"member": "In₂O₃, in cells of 150 atoms, cooled at 30 K/ps", "note": "r²SCAN's standard error over 6 cells is 0.002.", "r²SCAN": 0.179, "TASK": 0.226, "HSE06": 0.202}, {"member": "In:Mg = 5:1, in cells of 145 atoms, cooled at 30 K/ps", "note": "r²SCAN's standard error over 6 cells is 0.001.", "r²SCAN": 0.211, "TASK": 0.264, "HSE06": 0.231}, {"member": "In:Zn = 5:1, in cells of 174 atoms, cooled at 30 K/ps", "note": "r²SCAN's standard error over 7 cells is 0.001.", "r²SCAN": 0.191, "TASK": 0.243, "HSE06": 0.217}, {"member": "In:Sc = 5:1, in cells of 150 atoms, cooled at 30 K/ps", "note": "r²SCAN's standard error over 6 cells is 0.002.", "r²SCAN": 0.254, "TASK": 0.304, "HSE06": 0.267}, {"member": "In:Y = 5:1, in cells of 150 atoms, cooled at 30 K/ps", "note": "r²SCAN's standard error over 6 cells is 0.001.", "r²SCAN": 0.249, "TASK": 0.298, "HSE06": 0.262}, {"member": "In:La = 5:1, in cells of 150 atoms, cooled at 30 K/ps", "note": "r²SCAN's standard error over 6 cells is 0.002.", "r²SCAN": 0.262, "TASK": 0.31, "HSE06": 0.272}, {"member": "In:Si = 5:1, in cells of 155 atoms, cooled at 30 K/ps", "note": "r²SCAN's standard error over 6 cells is 0.003.", "r²SCAN": 0.248, "TASK": 0.298, "HSE06": 0.264}, {"member": "In:Ge = 5:1, in cells of 155 atoms, cooled at 30 K/ps", "note": "r²SCAN's standard error over 6 cells is 0.002.", "r²SCAN": 0.212, "TASK": 0.261, "HSE06": 0.232}, {"member": "In:Sn = 5:1, in cells of 155 atoms, cooled at 30 K/ps", "note": "r²SCAN's standard error over 6 cells is 0.001.", "r²SCAN": 0.186, "TASK": 0.233, "HSE06": 0.208}, {"member": "In:Ti = 5:1, in cells of 155 atoms, cooled at 30 K/ps", "note": "r²SCAN's standard error over 6 cells is 0.003.", "r²SCAN": 0.292, "TASK": 0.35, "HSE06": 0.302}, {"member": "In:Hf = 5:1, in cells of 155 atoms, cooled at 30 K/ps", "note": "r²SCAN's standard error over 6 cells is 0.002.", "r²SCAN": 0.25, "TASK": 0.298, "HSE06": 0.264}, {"member": "In:Sb = 5:1, in cells of 160 atoms, cooled at 30 K/ps", "note": "r²SCAN's standard error over 6 cells is 0.003.", "r²SCAN": 0.202, "TASK": 0.249, "HSE06": 0.221}, {"member": "In:Nb = 5:1, in cells of 160 atoms, cooled at 30 K/ps", "note": "r²SCAN's standard error over 6 cells is 0.006.", "r²SCAN": 0.313, "TASK": 0.373, "HSE06": 0.323}, {"member": "In:Ta = 5:1, in cells of 160 atoms, cooled at 30 K/ps", "note": "r²SCAN's standard error over 6 cells is 0.003.", "r²SCAN": 0.281, "TASK": 0.333, "HSE06": 0.294}, {"member": "In:W = 5:1, in cells of 165 atoms, cooled at 30 K/ps", "note": "r²SCAN's standard error over 6 cells is 0.003.", "r²SCAN": 0.343, "TASK": 0.419, "HSE06": 0.353}], "agreement": {"margin": 0.004, "all methods": {"on_each_member's_sign": {"agree": 15, "disagree": 0}, "on_each_pair's_order": {"agree": 98, "disagree": 0, "too_close_to_tell": 7}}, "TASK against r²SCAN": {"on_each_member's_sign": {"agree": 15, "disagree": 0}, "on_each_pair's_order": {"agree": 100, "disagree": 0, "too_close_to_tell": 5}, "mean_difference": 0.0524, "mean_absolute_difference_as_percent_of_the_mean_size": 21.4, "mean_absolute_difference_in_changes_between_members_as_percent_of_their_mean_size": 12.6}, "HSE06 against r²SCAN": {"on_each_member's_sign": {"agree": 15, "disagree": 0}, "on_each_pair's_order": {"agree": 98, "disagree": 0, "too_close_to_tell": 7}, "mean_difference": 0.0159, "mean_absolute_difference_as_percent_of_the_mean_size": 6.5, "mean_absolute_difference_in_changes_between_members_as_percent_of_their_mean_size": 11.0}}}, {"quantity": "optical permittivity ε∞", "methods_and_checks": [{"for": ["In₂O₃, in cells of 150 atoms, cooled at 30 K/ps", "In:Mg = 5:1, in cells of 145 atoms, cooled at 30 K/ps", "In:Sc = 5:1, in cells of 150 atoms, cooled at 30 K/ps", "In:Y = 5:1, in cells of 150 atoms, cooled at 30 K/ps", "In:La = 5:1, in cells of 150 atoms, cooled at 30 K/ps", "In:Si = 5:1, in cells of 155 atoms, cooled at 30 K/ps", "In:Ge = 5:1, in cells of 155 atoms, cooled at 30 K/ps", "In:Sn = 5:1, in cells of 155 atoms, cooled at 30 K/ps", "In:Ti = 5:1, in cells of 155 atoms, cooled at 30 K/ps", "In:Hf = 5:1, in cells of 155 atoms, cooled at 30 K/ps", "In:Sb = 5:1, in cells of 160 atoms, cooled at 30 K/ps", "In:Nb = 5:1, in cells of 160 atoms, cooled at 30 K/ps", "In:Ta = 5:1, in cells of 160 atoms, cooled at 30 K/ps", "In:W = 5:1, in cells of 165 atoms, cooled at 30 K/ps"], "about": "Plane-wave PAW calculations in the DFT code, on periodic amorphous cells of 52 to 72 metal atoms, which a learned potential quenched and r²SCAN relaxed. The other methods are single points there, and the nuclei are at rest. Each value is from six cells, which the methods share, so they can agree on a difference that is only the cells' scatter. Cells that began to crystallise, or that formed an O–O or metal–metal bond, were dropped, and r²SCAN aged the rest by keeping the lower forms that passing defects set off. Real films are sputtered or grown, and not quenched. DD-PBE0's share of exact exchange is here 1.11 over r²SCAN's ε∞ of the cell. Its field is here at one k-point, in place of a 2×2×2 mesh, which lowered its ε∞ by 1% in a cell of InGaZnO₄."}, {"for": ["In:Zn = 5:1, in cells of 174 atoms, cooled at 30 K/ps"], "about": "Plane-wave PAW calculations in the DFT code, on periodic amorphous cells of about 72 metal atoms, which a learned potential quenched and r²SCAN relaxed. The other methods are single points there, and the nuclei are at rest. Each value is from six to eight cells, which the methods share, so they can agree on a difference that is only the cells' scatter. Cells that began to crystallise were dropped, and r²SCAN aged the rest by keeping the lower forms that passing defects set off. Real films are sputtered or grown, and not quenched. DD-PBE0's share of exact exchange is here 1.11 over r²SCAN's ε∞ of the cell."}], "members": [{"member": "In₂O₃, in cells of 150 atoms, cooled at 30 K/ps", "note": "r²SCAN's standard error over 6 cells is 0.02.", "r²SCAN": 4.65, "DD-PBE0": 4.2}, {"member": "In:Mg = 5:1, in cells of 145 atoms, cooled at 30 K/ps", "note": "r²SCAN's standard error over 6 cells is 0.01.", "r²SCAN": 4.36, "DD-PBE0": 3.94}, {"member": "In:Zn = 5:1, in cells of 174 atoms, cooled at 30 K/ps", "note": "r²SCAN's standard error over 7 cells is 0.01.", "r²SCAN": 4.53, "DD-PBE0": 4.09}, {"member": "In:Sc = 5:1, in cells of 150 atoms, cooled at 30 K/ps", "note": "r²SCAN's standard error over 6 cells is 0.009.", "r²SCAN": 4.48, "DD-PBE0": 4.07}, {"member": "In:Y = 5:1, in cells of 150 atoms, cooled at 30 K/ps", "note": "r²SCAN's standard error over 6 cells is 0.009.", "r²SCAN": 4.41, "DD-PBE0": 4.03}, {"member": "In:La = 5:1, in cells of 150 atoms, cooled at 30 K/ps", "note": "r²SCAN's standard error over 6 cells is 0.01.", "r²SCAN": 4.47, "DD-PBE0": 4.08}, {"member": "In:Si = 5:1, in cells of 155 atoms, cooled at 30 K/ps", "note": "r²SCAN's standard error over 6 cells is 0.03.", "r²SCAN": 4.03, "DD-PBE0": 3.65}, {"member": "In:Ge = 5:1, in cells of 155 atoms, cooled at 30 K/ps", "note": "r²SCAN's standard error over 6 cells is 0.03.", "r²SCAN": 4.26, "DD-PBE0": 3.85}, {"member": "In:Sn = 5:1, in cells of 155 atoms, cooled at 30 K/ps", "note": "r²SCAN's standard error over 6 cells is 0.02.", "r²SCAN": 4.57, "DD-PBE0": 4.13}, {"member": "In:Ti = 5:1, in cells of 155 atoms, cooled at 30 K/ps", "note": "r²SCAN's standard error over 6 cells is 0.02.", "r²SCAN": 4.57, "DD-PBE0": 4.17}, {"member": "In:Hf = 5:1, in cells of 155 atoms, cooled at 30 K/ps", "note": "r²SCAN's standard error over 6 cells is 0.02.", "r²SCAN": 4.5, "DD-PBE0": 4.11}, {"member": "In:Sb = 5:1, in cells of 160 atoms, cooled at 30 K/ps", "note": "r²SCAN's standard error over 6 cells is 0.03.", "r²SCAN": 4.42, "DD-PBE0": 4.0}, {"member": "In:Nb = 5:1, in cells of 160 atoms, cooled at 30 K/ps", "note": "r²SCAN's standard error over 6 cells is 0.05.", "r²SCAN": 4.53, "DD-PBE0": 4.14}, {"member": "In:Ta = 5:1, in cells of 160 atoms, cooled at 30 K/ps", "note": "r²SCAN's standard error over 6 cells is 0.04.", "r²SCAN": 4.49, "DD-PBE0": 4.11}, {"member": "In:W = 5:1, in cells of 165 atoms, cooled at 30 K/ps", "note": "r²SCAN's standard error over 6 cells is 0.02.", "r²SCAN": 4.26, "DD-PBE0": 3.88}], "agreement": {"margin": 0.05, "DD-PBE0 against r²SCAN": {"on_each_member's_sign": {"agree": 15, "disagree": 0}, "on_each_pair's_order": {"agree": 76, "disagree": 0, "too_close_to_tell": 29}, "mean_difference": -0.405, "mean_absolute_difference_as_percent_of_the_mean_size": 9.1, "mean_absolute_difference_in_changes_between_members_as_percent_of_their_mean_size": 16.3}}}, {"quantity": "ions' part of the static permittivity", "methods_and_checks": [{"for": ["In₂O₃, in cells of 150 atoms, cooled at 30 K/ps", "In:Mg = 5:1, in cells of 145 atoms, cooled at 30 K/ps", "In:Sc = 5:1, in cells of 150 atoms, cooled at 30 K/ps", "In:Y = 5:1, in cells of 150 atoms, cooled at 30 K/ps", "In:La = 5:1, in cells of 150 atoms, cooled at 30 K/ps", "In:Si = 5:1, in cells of 155 atoms, cooled at 30 K/ps", "In:Ge = 5:1, in cells of 155 atoms, cooled at 30 K/ps", "In:Sn = 5:1, in cells of 155 atoms, cooled at 30 K/ps", "In:Ti = 5:1, in cells of 155 atoms, cooled at 30 K/ps", "In:Hf = 5:1, in cells of 155 atoms, cooled at 30 K/ps", "In:Sb = 5:1, in cells of 160 atoms, cooled at 30 K/ps", "In:Nb = 5:1, in cells of 160 atoms, cooled at 30 K/ps", "In:Ta = 5:1, in cells of 160 atoms, cooled at 30 K/ps", "In:W = 5:1, in cells of 165 atoms, cooled at 30 K/ps"], "about": "Plane-wave PAW calculations in the DFT code, on periodic amorphous cells of 52 to 72 metal atoms, which a learned potential quenched and r²SCAN relaxed. The other methods are single points there, and the nuclei are at rest. Each value is from six cells, which the methods share, so they can agree on a difference that is only the cells' scatter. Cells that began to crystallise, or that formed an O–O or metal–metal bond, were dropped, and r²SCAN aged the rest by keeping the lower forms that passing defects set off. Real films are sputtered or grown, and not quenched. The ions' part is harmonic and at fixed strain, and one soft mode can raise it greatly, so a film's is its cells' median."}, {"for": ["In:Zn = 5:1, in cells of 174 atoms, cooled at 30 K/ps"], "about": "Plane-wave PAW calculations in the DFT code, on periodic amorphous cells of about 72 metal atoms, which a learned potential quenched and r²SCAN relaxed. The other methods are single points there, and the nuclei are at rest. Each value is from six to eight cells, which the methods share, so they can agree on a difference that is only the cells' scatter. Cells that began to crystallise were dropped, and r²SCAN aged the rest by keeping the lower forms that passing defects set off. Real films are sputtered or grown, and not quenched. The ions' part is harmonic and at fixed strain, and one soft mode can raise it greatly, so a film's is its cells' median."}], "members": [{"member": "In₂O₃, in cells of 150 atoms, cooled at 30 K/ps", "note": "r²SCAN's standard error over 6 cells is 0.5.", "r²SCAN": 12.4}, {"member": "In:Mg = 5:1, in cells of 145 atoms, cooled at 30 K/ps", "note": "r²SCAN's standard error over 6 cells is 0.2.", "r²SCAN": 10.7}, {"member": "In:Zn = 5:1, in cells of 174 atoms, cooled at 30 K/ps", "note": "r²SCAN's standard error over 7 cells is 0.5.", "r²SCAN": 11.3}, {"member": "In:Sc = 5:1, in cells of 150 atoms, cooled at 30 K/ps", "note": "r²SCAN's standard error over 6 cells is 1.", "r²SCAN": 14.0}, {"member": "In:Y = 5:1, in cells of 150 atoms, cooled at 30 K/ps", "note": "r²SCAN's standard error over 6 cells is 0.4.", "r²SCAN": 12.0}, {"member": "In:La = 5:1, in cells of 150 atoms, cooled at 30 K/ps", "note": "r²SCAN's standard error over 6 cells is 0.3.", "r²SCAN": 12.9}, {"member": "In:Si = 5:1, in cells of 155 atoms, cooled at 30 K/ps", "note": "r²SCAN's standard error over 6 cells is 0.8.", "r²SCAN": 10.0}, {"member": "In:Ge = 5:1, in cells of 155 atoms, cooled at 30 K/ps", "note": "r²SCAN's standard error over 6 cells is 0.3.", "r²SCAN": 11.2}, {"member": "In:Sn = 5:1, in cells of 155 atoms, cooled at 30 K/ps", "note": "r²SCAN's standard error over 6 cells is 0.1.", "r²SCAN": 12.9}, {"member": "In:Ti = 5:1, in cells of 155 atoms, cooled at 30 K/ps", "note": "r²SCAN's standard error over 6 cells is 0.4.", "r²SCAN": 13.9}, {"member": "In:Hf = 5:1, in cells of 155 atoms, cooled at 30 K/ps", "note": "r²SCAN's standard error over 6 cells is 0.7.", "r²SCAN": 14.0}, {"member": "In:Sb = 5:1, in cells of 160 atoms, cooled at 30 K/ps", "note": "r²SCAN's standard error over 6 cells is 0.6.", "r²SCAN": 12.4}, {"member": "In:Nb = 5:1, in cells of 160 atoms, cooled at 30 K/ps", "note": "r²SCAN's standard error over 6 cells is 0.9.", "r²SCAN": 15.0}, {"member": "In:Ta = 5:1, in cells of 160 atoms, cooled at 30 K/ps", "note": "r²SCAN's standard error over 6 cells is 0.4.", "r²SCAN": 14.7}, {"member": "In:W = 5:1, in cells of 165 atoms, cooled at 30 K/ps", "note": "r²SCAN's standard error over 6 cells is 0.3.", "r²SCAN": 11.2}]}, {"quantity": "density, in g/cm³", "methods_and_checks": [{"for": ["In₂O₃, in cells of 150 atoms, cooled at 30 K/ps", "In:Mg = 5:1, in cells of 145 atoms, cooled at 30 K/ps", "In:Sc = 5:1, in cells of 150 atoms, cooled at 30 K/ps", "In:Y = 5:1, in cells of 150 atoms, cooled at 30 K/ps", "In:La = 5:1, in cells of 150 atoms, cooled at 30 K/ps", "In:Si = 5:1, in cells of 155 atoms, cooled at 30 K/ps", "In:Ge = 5:1, in cells of 155 atoms, cooled at 30 K/ps", "In:Sn = 5:1, in cells of 155 atoms, cooled at 30 K/ps", "In:Ti = 5:1, in cells of 155 atoms, cooled at 30 K/ps", "In:Hf = 5:1, in cells of 155 atoms, cooled at 30 K/ps", "In:Sb = 5:1, in cells of 160 atoms, cooled at 30 K/ps", "In:Nb = 5:1, in cells of 160 atoms, cooled at 30 K/ps", "In:Ta = 5:1, in cells of 160 atoms, cooled at 30 K/ps", "In:W = 5:1, in cells of 165 atoms, cooled at 30 K/ps"], "about": "Plane-wave PAW calculations in the DFT code, on periodic amorphous cells of 52 to 72 metal atoms, which a learned potential quenched and r²SCAN relaxed. The other methods are single points there, and the nuclei are at rest. Each value is from six cells, which the methods share, so they can agree on a difference that is only the cells' scatter. Cells that began to crystallise, or that formed an O–O or metal–metal bond, were dropped, and r²SCAN aged the rest by keeping the lower forms that passing defects set off. Real films are sputtered or grown, and not quenched. Measured amorphous oxides with Sn, Si or Mg were compared with the nearest of our films, or with a mean of two. Films with W, Al, Hf or any other added cation weren't checked, nor were any masses, edges or permittivities. Four densities, of In–Si and In–Sn oxides, were 7.2% off in r²SCAN (root mean square), and their changes by 60% of the measured ones, which misses our bars of 5 and 50%. In–Si's three were 5 to 9% too high and In–Sn's 4% too low, but they were measured in different ways. With no bar set, ours were 16 and 21% denser than an ALD Sn–Zn oxide and SnO₂ from solution."}, {"for": ["In:Zn = 5:1, in cells of 174 atoms, cooled at 30 K/ps"], "about": "Plane-wave PAW calculations in the DFT code, on periodic amorphous cells of about 72 metal atoms, which a learned potential quenched and r²SCAN relaxed. The other methods are single points there, and the nuclei are at rest. Each value is from six to eight cells, which the methods share, so they can agree on a difference that is only the cells' scatter. Cells that began to crystallise were dropped, and r²SCAN aged the rest by keeping the lower forms that passing defects set off. Real films are sputtered or grown, and not quenched."}], "members": [{"member": "In₂O₃, in cells of 150 atoms, cooled at 30 K/ps", "note": "r²SCAN's standard error over 6 cells is 0.03. Its cells' Bragg strength, a measure of order that is about 1 in a crystal, and lower in a glass's larger cells, is 0.27.", "r²SCAN": 7.01}, {"member": "In:Mg = 5:1, in cells of 145 atoms, cooled at 30 K/ps", "note": "r²SCAN's standard error over 6 cells is 0.02. Its cells' Bragg strength, a measure of order that is about 1 in a crystal, and lower in a glass's larger cells, is 0.26.", "r²SCAN": 6.47}, {"member": "In:Zn = 5:1, in cells of 174 atoms, cooled at 30 K/ps", "note": "r²SCAN's standard error over 7 cells is 0.02. Its cells' Bragg strength, a measure of order that is about 1 in a crystal, and lower in a glass's larger cells, is 0.2.", "r²SCAN": 6.63}, {"member": "In:Sc = 5:1, in cells of 150 atoms, cooled at 30 K/ps", "note": "r²SCAN's standard error over 6 cells is 0.02. Its cells' Bragg strength, a measure of order that is about 1 in a crystal, and lower in a glass's larger cells, is 0.24.", "r²SCAN": 6.45}, {"member": "In:Y = 5:1, in cells of 150 atoms, cooled at 30 K/ps", "note": "r²SCAN's standard error over 6 cells is 0.01. Its cells' Bragg strength, a measure of order that is about 1 in a crystal, and lower in a glass's larger cells, is 0.25.", "r²SCAN": 6.63}, {"member": "In:La = 5:1, in cells of 150 atoms, cooled at 30 K/ps", "note": "r²SCAN's standard error over 6 cells is 0.02. Its cells' Bragg strength, a measure of order that is about 1 in a crystal, and lower in a glass's larger cells, is 0.24.", "r²SCAN": 6.82}, {"member": "In:Si = 5:1, in cells of 155 atoms, cooled at 30 K/ps", "note": "r²SCAN's standard error over 6 cells is 0.05. Its cells' Bragg strength, a measure of order that is about 1 in a crystal, and lower in a glass's larger cells, is 0.19.", "r²SCAN": 6.14}, {"member": "In:Ge = 5:1, in cells of 155 atoms, cooled at 30 K/ps", "note": "r²SCAN's standard error over 6 cells is 0.04. Its cells' Bragg strength, a measure of order that is about 1 in a crystal, and lower in a glass's larger cells, is 0.2.", "r²SCAN": 6.45}, {"member": "In:Sn = 5:1, in cells of 155 atoms, cooled at 30 K/ps", "note": "r²SCAN's standard error over 6 cells is 0.03. Its cells' Bragg strength, a measure of order that is about 1 in a crystal, and lower in a glass's larger cells, is 0.27.", "r²SCAN": 6.92}, {"member": "In:Ti = 5:1, in cells of 155 atoms, cooled at 30 K/ps", "note": "r²SCAN's standard error over 6 cells is 0.04. Its cells' Bragg strength, a measure of order that is about 1 in a crystal, and lower in a glass's larger cells, is 0.24.", "r²SCAN": 6.37}, {"member": "In:Hf = 5:1, in cells of 155 atoms, cooled at 30 K/ps", "note": "r²SCAN's standard error over 6 cells is 0.05. Its cells' Bragg strength, a measure of order that is about 1 in a crystal, and lower in a glass's larger cells, is 0.28.", "r²SCAN": 7.47}, {"member": "In:Sb = 5:1, in cells of 160 atoms, cooled at 30 K/ps", "note": "r²SCAN's standard error over 6 cells is 0.04. Its cells' Bragg strength, a measure of order that is about 1 in a crystal, and lower in a glass's larger cells, is 0.22.", "r²SCAN": 6.74}, {"member": "In:Nb = 5:1, in cells of 160 atoms, cooled at 30 K/ps", "note": "r²SCAN's standard error over 6 cells is 0.06. Its cells' Bragg strength, a measure of order that is about 1 in a crystal, and lower in a glass's larger cells, is 0.19.", "r²SCAN": 6.45}, {"member": "In:Ta = 5:1, in cells of 160 atoms, cooled at 30 K/ps", "note": "r²SCAN's standard error over 6 cells is 0.05. Its cells' Bragg strength, a measure of order that is about 1 in a crystal, and lower in a glass's larger cells, is 0.19.", "r²SCAN": 7.25}, {"member": "In:W = 5:1, in cells of 165 atoms, cooled at 30 K/ps", "note": "r²SCAN's standard error over 6 cells is 0.04. Its cells' Bragg strength, a measure of order that is about 1 in a crystal, and lower in a glass's larger cells, is 0.19.", "r²SCAN": 6.73}]}, {"quantity": "mean In–O bond, in Å", "methods_and_checks": [{"for": ["In₂O₃, in cells of 150 atoms, cooled at 30 K/ps", "In:Mg = 5:1, in cells of 145 atoms, cooled at 30 K/ps", "In:Sc = 5:1, in cells of 150 atoms, cooled at 30 K/ps", "In:Y = 5:1, in cells of 150 atoms, cooled at 30 K/ps", "In:La = 5:1, in cells of 150 atoms, cooled at 30 K/ps", "In:Si = 5:1, in cells of 155 atoms, cooled at 30 K/ps", "In:Ge = 5:1, in cells of 155 atoms, cooled at 30 K/ps", "In:Sn = 5:1, in cells of 155 atoms, cooled at 30 K/ps", "In:Ti = 5:1, in cells of 155 atoms, cooled at 30 K/ps", "In:Hf = 5:1, in cells of 155 atoms, cooled at 30 K/ps", "In:Sb = 5:1, in cells of 160 atoms, cooled at 30 K/ps", "In:Nb = 5:1, in cells of 160 atoms, cooled at 30 K/ps", "In:Ta = 5:1, in cells of 160 atoms, cooled at 30 K/ps", "In:W = 5:1, in cells of 165 atoms, cooled at 30 K/ps"], "about": "Plane-wave PAW calculations in the DFT code, on periodic amorphous cells of 52 to 72 metal atoms, which a learned potential quenched and r²SCAN relaxed. The other methods are single points there, and the nuclei are at rest. Each value is from six cells, which the methods share, so they can agree on a difference that is only the cells' scatter. Cells that began to crystallise, or that formed an O–O or metal–metal bond, were dropped, and r²SCAN aged the rest by keeping the lower forms that passing defects set off. Real films are sputtered or grown, and not quenched. A metal atom is bonded to each O within 2.65 Å for In, 2.4 Å for Ga, 2.35 Å for Al, 2.7 Å for Sc, 2.95 Å for Y, 3.2 Å for La, 2.15 Å for Si, 2.35 Å for Ge, 2.6 Å for Sn, 2.55 Å for Ti, 2.8 Å for Zr, 2.75 Å for Hf, 2.55 Å for Sb, 2.65 Å for Nb, 2.6 Å for Ta, 2.55 Å for W, 2.65 Å for Mg and 2.5 Å for Zn."}, {"for": ["In:Zn = 5:1, in cells of 174 atoms, cooled at 30 K/ps"], "about": "Plane-wave PAW calculations in the DFT code, on periodic amorphous cells of about 72 metal atoms, which a learned potential quenched and r²SCAN relaxed. The other methods are single points there, and the nuclei are at rest. Each value is from six to eight cells, which the methods share, so they can agree on a difference that is only the cells' scatter. Cells that began to crystallise were dropped, and r²SCAN aged the rest by keeping the lower forms that passing defects set off. Real films are sputtered or grown, and not quenched. A metal atom is bonded to each O within 2.65 Å for In, 2.4 for Ga and 2.5 for Zn."}], "members": [{"member": "In₂O₃, in cells of 150 atoms, cooled at 30 K/ps", "note": "r²SCAN's standard error over 6 cells is 0.002.", "r²SCAN": 2.19}, {"member": "In:Mg = 5:1, in cells of 145 atoms, cooled at 30 K/ps", "note": "r²SCAN's standard error over 6 cells is 0.001.", "r²SCAN": 2.183}, {"member": "In:Zn = 5:1, in cells of 174 atoms, cooled at 30 K/ps", "note": "r²SCAN's standard error over 7 cells is 0.002.", "r²SCAN": 2.181}, {"member": "In:Sc = 5:1, in cells of 150 atoms, cooled at 30 K/ps", "note": "r²SCAN's standard error over 6 cells is 0.002.", "r²SCAN": 2.192}, {"member": "In:Y = 5:1, in cells of 150 atoms, cooled at 30 K/ps", "note": "r²SCAN's standard error over 6 cells is 0.002.", "r²SCAN": 2.185}, {"member": "In:La = 5:1, in cells of 150 atoms, cooled at 30 K/ps", "note": "r²SCAN's standard error over 6 cells is 0.002.", "r²SCAN": 2.185}, {"member": "In:Si = 5:1, in cells of 155 atoms, cooled at 30 K/ps", "note": "r²SCAN's standard error over 6 cells is 0.003.", "r²SCAN": 2.187}, {"member": "In:Ge = 5:1, in cells of 155 atoms, cooled at 30 K/ps", "note": "r²SCAN's standard error over 6 cells is 0.003.", "r²SCAN": 2.188}, {"member": "In:Sn = 5:1, in cells of 155 atoms, cooled at 30 K/ps", "note": "r²SCAN's standard error over 6 cells is 0.002.", "r²SCAN": 2.195}, {"member": "In:Ti = 5:1, in cells of 155 atoms, cooled at 30 K/ps", "note": "r²SCAN's standard error over 6 cells is 0.001.", "r²SCAN": 2.187}, {"member": "In:Hf = 5:1, in cells of 155 atoms, cooled at 30 K/ps", "note": "r²SCAN's standard error over 6 cells is 0.003.", "r²SCAN": 2.194}, {"member": "In:Sb = 5:1, in cells of 160 atoms, cooled at 30 K/ps", "note": "r²SCAN's standard error over 6 cells is 0.005.", "r²SCAN": 2.189}, {"member": "In:Nb = 5:1, in cells of 160 atoms, cooled at 30 K/ps", "note": "r²SCAN's standard error over 6 cells is 0.003.", "r²SCAN": 2.183}, {"member": "In:Ta = 5:1, in cells of 160 atoms, cooled at 30 K/ps", "note": "r²SCAN's standard error over 6 cells is 0.003.", "r²SCAN": 2.187}, {"member": "In:W = 5:1, in cells of 165 atoms, cooled at 30 K/ps", "note": "r²SCAN's standard error over 6 cells is 0.002.", "r²SCAN": 2.179}]}, {"quantity": "mean number of bonds of In", "methods_and_checks": [{"for": ["In₂O₃, in cells of 150 atoms, cooled at 30 K/ps", "In:Mg = 5:1, in cells of 145 atoms, cooled at 30 K/ps", "In:Sc = 5:1, in cells of 150 atoms, cooled at 30 K/ps", "In:Y = 5:1, in cells of 150 atoms, cooled at 30 K/ps", "In:La = 5:1, in cells of 150 atoms, cooled at 30 K/ps", "In:Si = 5:1, in cells of 155 atoms, cooled at 30 K/ps", "In:Ge = 5:1, in cells of 155 atoms, cooled at 30 K/ps", "In:Sn = 5:1, in cells of 155 atoms, cooled at 30 K/ps", "In:Ti = 5:1, in cells of 155 atoms, cooled at 30 K/ps", "In:Hf = 5:1, in cells of 155 atoms, cooled at 30 K/ps", "In:Sb = 5:1, in cells of 160 atoms, cooled at 30 K/ps", "In:Nb = 5:1, in cells of 160 atoms, cooled at 30 K/ps", "In:Ta = 5:1, in cells of 160 atoms, cooled at 30 K/ps", "In:W = 5:1, in cells of 165 atoms, cooled at 30 K/ps"], "about": "Plane-wave PAW calculations in the DFT code, on periodic amorphous cells of 52 to 72 metal atoms, which a learned potential quenched and r²SCAN relaxed. The other methods are single points there, and the nuclei are at rest. Each value is from six cells, which the methods share, so they can agree on a difference that is only the cells' scatter. Cells that began to crystallise, or that formed an O–O or metal–metal bond, were dropped, and r²SCAN aged the rest by keeping the lower forms that passing defects set off. Real films are sputtered or grown, and not quenched. A metal atom is bonded to each O within 2.65 Å for In, 2.4 Å for Ga, 2.35 Å for Al, 2.7 Å for Sc, 2.95 Å for Y, 3.2 Å for La, 2.15 Å for Si, 2.35 Å for Ge, 2.6 Å for Sn, 2.55 Å for Ti, 2.8 Å for Zr, 2.75 Å for Hf, 2.55 Å for Sb, 2.65 Å for Nb, 2.6 Å for Ta, 2.55 Å for W, 2.65 Å for Mg and 2.5 Å for Zn."}, {"for": ["In:Zn = 5:1, in cells of 174 atoms, cooled at 30 K/ps"], "about": "Plane-wave PAW calculations in the DFT code, on periodic amorphous cells of about 72 metal atoms, which a learned potential quenched and r²SCAN relaxed. The other methods are single points there, and the nuclei are at rest. Each value is from six to eight cells, which the methods share, so they can agree on a difference that is only the cells' scatter. Cells that began to crystallise were dropped, and r²SCAN aged the rest by keeping the lower forms that passing defects set off. Real films are sputtered or grown, and not quenched. A metal atom is bonded to each O within 2.65 Å for In, 2.4 for Ga and 2.5 for Zn."}], "members": [{"member": "In₂O₃, in cells of 150 atoms, cooled at 30 K/ps", "note": "r²SCAN's standard error over 6 cells is 0.02.", "r²SCAN": 5.65}, {"member": "In:Mg = 5:1, in cells of 145 atoms, cooled at 30 K/ps", "note": "r²SCAN's standard error over 6 cells is 0.02.", "r²SCAN": 5.54}, {"member": "In:Zn = 5:1, in cells of 174 atoms, cooled at 30 K/ps", "note": "r²SCAN's standard error over 7 cells is 0.02.", "r²SCAN": 5.5}, {"member": "In:Sc = 5:1, in cells of 150 atoms, cooled at 30 K/ps", "note": "r²SCAN's standard error over 6 cells is 0.02.", "r²SCAN": 5.66}, {"member": "In:Y = 5:1, in cells of 150 atoms, cooled at 30 K/ps", "note": "r²SCAN's standard error over 6 cells is 0.02.", "r²SCAN": 5.57}, {"member": "In:La = 5:1, in cells of 150 atoms, cooled at 30 K/ps", "note": "r²SCAN's standard error over 6 cells is 0.02.", "r²SCAN": 5.54}, {"member": "In:Si = 5:1, in cells of 155 atoms, cooled at 30 K/ps", "note": "r²SCAN's standard error over 6 cells is 0.04.", "r²SCAN": 5.58}, {"member": "In:Ge = 5:1, in cells of 155 atoms, cooled at 30 K/ps", "note": "r²SCAN's standard error over 6 cells is 0.04.", "r²SCAN": 5.57}, {"member": "In:Sn = 5:1, in cells of 155 atoms, cooled at 30 K/ps", "note": "r²SCAN's standard error over 6 cells is 0.02.", "r²SCAN": 5.67}, {"member": "In:Ti = 5:1, in cells of 155 atoms, cooled at 30 K/ps", "note": "r²SCAN's standard error over 6 cells is 0.02.", "r²SCAN": 5.64}, {"member": "In:Hf = 5:1, in cells of 155 atoms, cooled at 30 K/ps", "note": "r²SCAN's standard error over 6 cells is 0.04.", "r²SCAN": 5.7}, {"member": "In:Sb = 5:1, in cells of 160 atoms, cooled at 30 K/ps", "note": "r²SCAN's standard error over 6 cells is 0.05.", "r²SCAN": 5.57}, {"member": "In:Nb = 5:1, in cells of 160 atoms, cooled at 30 K/ps", "note": "r²SCAN's standard error over 6 cells is 0.04.", "r²SCAN": 5.54}, {"member": "In:Ta = 5:1, in cells of 160 atoms, cooled at 30 K/ps", "note": "r²SCAN's standard error over 6 cells is 0.06.", "r²SCAN": 5.62}, {"member": "In:W = 5:1, in cells of 165 atoms, cooled at 30 K/ps", "note": "r²SCAN's standard error over 6 cells is 0.02.", "r²SCAN": 5.53}]}, {"quantity": "mean number of bonds of O", "methods_and_checks": [{"for": ["In₂O₃, in cells of 150 atoms, cooled at 30 K/ps", "In:Mg = 5:1, in cells of 145 atoms, cooled at 30 K/ps", "In:Sc = 5:1, in cells of 150 atoms, cooled at 30 K/ps", "In:Y = 5:1, in cells of 150 atoms, cooled at 30 K/ps", "In:La = 5:1, in cells of 150 atoms, cooled at 30 K/ps", "In:Si = 5:1, in cells of 155 atoms, cooled at 30 K/ps", "In:Ge = 5:1, in cells of 155 atoms, cooled at 30 K/ps", "In:Sn = 5:1, in cells of 155 atoms, cooled at 30 K/ps", "In:Ti = 5:1, in cells of 155 atoms, cooled at 30 K/ps", "In:Hf = 5:1, in cells of 155 atoms, cooled at 30 K/ps", "In:Sb = 5:1, in cells of 160 atoms, cooled at 30 K/ps", "In:Nb = 5:1, in cells of 160 atoms, cooled at 30 K/ps", "In:Ta = 5:1, in cells of 160 atoms, cooled at 30 K/ps", "In:W = 5:1, in cells of 165 atoms, cooled at 30 K/ps"], "about": "Plane-wave PAW calculations in the DFT code, on periodic amorphous cells of 52 to 72 metal atoms, which a learned potential quenched and r²SCAN relaxed. The other methods are single points there, and the nuclei are at rest. Each value is from six cells, which the methods share, so they can agree on a difference that is only the cells' scatter. Cells that began to crystallise, or that formed an O–O or metal–metal bond, were dropped, and r²SCAN aged the rest by keeping the lower forms that passing defects set off. Real films are sputtered or grown, and not quenched. A metal atom is bonded to each O within 2.65 Å for In, 2.4 Å for Ga, 2.35 Å for Al, 2.7 Å for Sc, 2.95 Å for Y, 3.2 Å for La, 2.15 Å for Si, 2.35 Å for Ge, 2.6 Å for Sn, 2.55 Å for Ti, 2.8 Å for Zr, 2.75 Å for Hf, 2.55 Å for Sb, 2.65 Å for Nb, 2.6 Å for Ta, 2.55 Å for W, 2.65 Å for Mg and 2.5 Å for Zn."}, {"for": ["In:Zn = 5:1, in cells of 174 atoms, cooled at 30 K/ps"], "about": "Plane-wave PAW calculations in the DFT code, on periodic amorphous cells of about 72 metal atoms, which a learned potential quenched and r²SCAN relaxed. The other methods are single points there, and the nuclei are at rest. Each value is from six to eight cells, which the methods share, so they can agree on a difference that is only the cells' scatter. Cells that began to crystallise were dropped, and r²SCAN aged the rest by keeping the lower forms that passing defects set off. Real films are sputtered or grown, and not quenched. A metal atom is bonded to each O within 2.65 Å for In, 2.4 for Ga and 2.5 for Zn."}], "members": [{"member": "In₂O₃, in cells of 150 atoms, cooled at 30 K/ps", "note": "r²SCAN's standard error over 6 cells is 0.01.", "r²SCAN": 3.77}, {"member": "In:Mg = 5:1, in cells of 145 atoms, cooled at 30 K/ps", "note": "r²SCAN's standard error over 6 cells is 0.02.", "r²SCAN": 3.86}, {"member": "In:Zn = 5:1, in cells of 174 atoms, cooled at 30 K/ps", "note": "r²SCAN's standard error over 7 cells is 0.01.", "r²SCAN": 3.74}, {"member": "In:Sc = 5:1, in cells of 150 atoms, cooled at 30 K/ps", "note": "r²SCAN's standard error over 6 cells is 0.01.", "r²SCAN": 3.78}, {"member": "In:Y = 5:1, in cells of 150 atoms, cooled at 30 K/ps", "note": "r²SCAN's standard error over 6 cells is 0.01.", "r²SCAN": 3.85}, {"member": "In:La = 5:1, in cells of 150 atoms, cooled at 30 K/ps", "note": "r²SCAN's standard error over 6 cells is 0.02.", "r²SCAN": 3.91}, {"member": "In:Si = 5:1, in cells of 155 atoms, cooled at 30 K/ps", "note": "r²SCAN's standard error over 6 cells is 0.02.", "r²SCAN": 3.36}, {"member": "In:Ge = 5:1, in cells of 155 atoms, cooled at 30 K/ps", "note": "r²SCAN's standard error over 6 cells is 0.03.", "r²SCAN": 3.39}, {"member": "In:Sn = 5:1, in cells of 155 atoms, cooled at 30 K/ps", "note": "r²SCAN's standard error over 6 cells is 0.02.", "r²SCAN": 3.59}, {"member": "In:Ti = 5:1, in cells of 155 atoms, cooled at 30 K/ps", "note": "r²SCAN's standard error over 6 cells is 0.01.", "r²SCAN": 3.53}, {"member": "In:Hf = 5:1, in cells of 155 atoms, cooled at 30 K/ps", "note": "r²SCAN's standard error over 6 cells is 0.03.", "r²SCAN": 3.67}, {"member": "In:Sb = 5:1, in cells of 160 atoms, cooled at 30 K/ps", "note": "r²SCAN's standard error over 6 cells is 0.03.", "r²SCAN": 3.38}, {"member": "In:Nb = 5:1, in cells of 160 atoms, cooled at 30 K/ps", "note": "r²SCAN's standard error over 6 cells is 0.03.", "r²SCAN": 3.35}, {"member": "In:Ta = 5:1, in cells of 160 atoms, cooled at 30 K/ps", "note": "r²SCAN's standard error over 6 cells is 0.04.", "r²SCAN": 3.41}, {"member": "In:W = 5:1, in cells of 165 atoms, cooled at 30 K/ps", "note": "r²SCAN's standard error over 6 cells is 0.008.", "r²SCAN": 3.15}]}]}